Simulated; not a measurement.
{"formula": "Tl2PbCu2Br6", "space_group": "C2/m", "property": "orbital make-up of the electronic states", "method": {"name": "r²SCAN+rVV10, with Löwdin's projections of the states", "program": "our DFT code", "known_error": "In our tests on 61 crystals, our DFT code and VASP agreed within 0.05 eV on a centre and 1 point on a share nine times in ten, but another choice of orbitals often changes a share by 10 to 60% of itself, and typically moves a centre by 0.1 eV, or by 0.3 for an early metal's d and 0.7 for a metal's p."}, "notes": ["Our DFT code projects the states on free atoms' orbitals, made orthogonal by Löwdin's method, and our own script averages over energy, so counts and shares are approximate.", "A shell's centre is the mean energy of the middle 80% of its filled states, over all its element's atoms, and its marks are the means around their 10% and 90% points. Its count includes its share of the bonds, so a formally empty shell has one too.", "Energies are from the valence-band top, and states are counted down to −12 eV, or −17 for Tl 6s, Tl 6p, Pb 6s, Pb 6p and Br 4p. A shell may have gaps between its marks, so its centre is a mean and needn't be a level. Weight in a distant band can pull a mark far out, and the centre too.", "The shares of the highest filled and the lowest empty state are means over any states that are degenerate with them. Those within 0.3 eV can differ, since a flatter band nearby can outweigh that state.", "These states are calculated without spin–orbit coupling, which would split Br 4p, Pb 6p and Tl 6p.", "The remaining notes are on the crystal's structure and ground state.", "r²SCAN binds monovalent Cu in halides too weakly against divalent Cu and the metal, by 0.3 to 0.5 eV for each Cu atom in our tests against measurement. So it makes the real CuCl, CuBr and CuI unstable, and halides with less Cu too stable.", "r²SCAN+rVV10 puts Cu's and Ag's filled d levels too high, so such a compound's gap is typically 1 to 2 eV too narrow, and can close.", "With spin–orbit coupling a gap in r²SCAN+rVV10 is usually too narrow, so it needn't be nearer the real one than the gap without."], "caution": "Some of these results are doubtful; see the notes after them.", "structure": {"cell": {"a": 13.443, "b": 7.719, "c": 7.844, "beta": 121.12}, "sites": [["Tl", "4i", 0.2406, 0, 0.7124], ["Pb", "2a", 0, 0, 0], ["Cu", "4i", 0.4565, 0, 0.3099], ["Br", "4i", 0.2532, 0, 0.1443], ["Br", "8j", 0.0668, 0.2532, 0.3323]], "relaxed_in": "r²SCAN+rVV10", "starting_structure": "a calculated one from the Alexandria database"}, "values": {"filled_shells": {"Tl 6s": {"electrons_per_atom": 2.0, "centre_eV": -4.67, "lower_mark_eV": -5.6, "upper_mark_eV": -2.0}, "Tl 6p": {"electrons_per_atom": 0.7, "centre_eV": null, "lower_mark_eV": null, "upper_mark_eV": -1.6}, "Pb 6s": {"electrons_per_atom": 2.0, "centre_eV": -7.52, "lower_mark_eV": -8.9, "upper_mark_eV": -2.1}, "Pb 6p": {"electrons_per_atom": 1.4, "centre_eV": null, "lower_mark_eV": null, "upper_mark_eV": -1.3}, "Cu 3d": {"electrons_per_atom": 9.8, "centre_eV": -1.0, "lower_mark_eV": -2.9, "upper_mark_eV": -0.2}, "Br 4p": {"electrons_per_atom": 5.4, "centre_eV": -3.03, "lower_mark_eV": -4.8, "upper_mark_eV": -1.2}}, "shares_within_0.3_eV_of_the_valence_band_top_percent": {"Cu 3d": 68, "Br 4p": 27, "Pb 6s": 1, "Tl 6p": 1, "the rest": 2}, "shares_within_0.3_eV_of_the_conduction_band_bottom_percent": {"Pb 6p": 32, "Tl 6p": 13, "Br 4p": 7, "Cu 3d": 4, "the rest": 43}, "shares_of_the_highest_filled_state_percent": {"Cu 3d": 67, "Br 4p": 31, "the rest": 1}, "shares_of_the_lowest_empty_state_percent": {"Pb 6p": 34, "Tl 6p": 7, "Cu 3d": 4, "Br 4p": 4, "the rest": 49}}, "ground_state": {"method": "r²SCAN+rVV10", "program": "our DFT code", "energy_above_hull_meV_per_atom": 81, "magnetic_order": "none"}, "notes_on_the_results": {"notes": ["Part of Tl 6p lies far down, among the s bands, which pull its lower mark down to −15.3 eV, and can pull its centre too, which comes out at −4.90 eV, so neither is given as a value.", "Part of Pb 6p lies far down, among the s bands, which pull its lower mark down to −15.2 eV, and can pull its centre too, which comes out at −5.02 eV, so neither is given as a value.", "The rest of the states lies in shells that aren't named, such as most elements' outer s, or in no orbital, as between the atoms. At the conduction-band bottom it is so large that the named shells are a poor description. Most metals' empty p shells aren't projected on, so their neighbours' counts and shares take in part of that weight."]}, "run_times": {"this_property": ["Our DFT code, r²SCAN+rVV10 single point with density of states (11 atoms, 100 k-points, 900-point k-mesh for the density of states): 72 s on 16 vCPUs (Intel Xeon)."]}}